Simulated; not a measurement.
{"compound": "Fe(C5H4Me)2", "formula": "C12H14Fe", "g_per_mol": 214.1, "ligands_with_charges_guessed_from_their_bond_lengths": {"C5H4Me": "Cc1cc[cH-]c1, bound by 5 C"}, "crystal": "The start is a measured structure (at 173 K, Foucher et al., 1995, doi:10.1107/S0108270195003155; COD 2003893). As it's used here, it's in P2_1/c and is made of molecules, with 4 C12H14Fe in a primitive cell.", "method": "Plane-wave PAW DFT in VASP 6.6.1, at 520 eV, without spin–orbit coupling. rev-vdW-DF2 relaxed the crystal, with its cell and in its starting symmetry unless a mode at Γ proved clearly unstable, and the free molecule. r²SCAN-D4, r²SCAN+rVV10 and, in all but the dearest crystals, PBE0-D4 are single points on those structures. The compound is taken to stay this crystal and to evaporate whole: melting, other crystal forms, the loss of a ligand and decomposition weren't calculated, so a value doesn't show that it can be sublimed. Each molecule is in a cube that keeps it over 9 Å from its images, with a dipole correction. The crystal's k-mesh is 2×2×2 for its energies, in a primitive cell of 7.4×10.8×12.1 Å, and repeats over at least 10.5 Å for its relaxation. PBE0's exact exchange is cut off at 7 Å in both phases. No larger or smaller molecule was tried in the vapour. Every method shares rev-vdW-DF2's harmonic vibrations. The crystal has no thermal expansion or disorder, which overstates the entropy of sublimation and the pressure. The gas is ideal, with one conformer and any mirror image. Above its melting point the real pressure is the liquid's, which is lower. The vibrations come from finite differences, of 0.007 Å in the gas and 0.007 Å in the crystal, in a cell of 216 atoms at one k-point, with Phonopy and no dipole–dipole correction. Imaginary modes count as real, and none as under 8 cm⁻¹. By our own approximation, each group that can turn has a weak further spring, so that its entropy tends to a free rotor's and doesn't grow without limit.", "known_errors": ["In a check against measurements, rev-vdW-DF2 met our marks for enthalpies and temperatures, but missed our mark for changes between like compounds. They're mostly halides, carbonyls, cyclopentadienyls and β-diketonates, with no amide or alkoxide. Some vibrations, single points and gases' shapes were redone after its first scores.", "On 69 measured crystals the enthalpy's mean error was 13% in rev-vdW-DF2, 13% in r²SCAN-D4, 19% in r²SCAN+rVV10 and 11% in PBE0-D4, with biases of +8%, +3%, +17% and +3%. Part of that is the measurements', as two of one compound differ by 13% on average, in the 39 that have several. In rev-vdW-DF2 the change between 92 like pairs was off by 14 kJ/mol (81% of its mean size), with the right sign in 40 of the 53 changes of 10 kJ/mol or more.", "On 29, the kelvins at which a measured pressure is reached were off by 8%, 12%, 8% and 12%, in that order of methods, and the pressures by a mean 1.0, 1.6, 1.0 and 1.7 powers of ten. For the 16 metal-organics, hypothetical packings included, log10 of the calculated pressure over the measured one averaged +1.2, +1.9, +0.1 and +2.4, and 9 M(acac)3's entropies of sublimation were 12 to 20% too high, which r²SCAN+rVV10's high enthalpies offset.", "Hypothetical packings were off by 24% in 25 enthalpies and 15% in 6 temperatures, in rev-vdW-DF2. The worst temperature, ZrBr4's, was off by -44%.", "A second DFT program, our DFT code, repeated 44 early crystals' static energies on the same structures. It differed by a mean 1.5% in r²SCAN+rVV10, but was always lower in rev-vdW-DF2: by 4 to 7% for compounds with carbon, and by up to 18% for halides.", "In small crystals, 680 eV (six tested) or finer grids (five) moved the static energies by 0.6% at most. Another 3 Å on the least vacuum and the mesh's least repeat (eleven) moved them by up to 0.3%, or 2% in SbI3. A larger cell for the vibrations moved six crystals' entropies by up to 1.6%, and their lowest optical modes by up to 7%, but in 39 whose first cell had forces of over 0.04 eV/Å it moved the entropy by up to 6%, and in 17 of those a low mode by 10 to 58%. ", "For a random 30 early molecules of over 35 atoms, a longer search of the gas's shapes, from another seed, gained at most 0.6 kJ/mol (0.3% of the static energy). "], "spin": {"net_unpaired_electrons": "0", "about": "No other spin of the crystal's own molecule was calculated."}, "sublimation": [{"change": "Fe(C5H4Me)2, crystal → Fe(C5H4Me)2, gas", "static_energy_kJ_per_mol": {"rev-vdW-DF2": 92.1, "r²SCAN-D4": 83.8, "r²SCAN+rVV10": 96.8, "PBE0-D4": 81.8, "range": "15.0 kJ/mol, 17% of their mean size"}, "enthalpy_at_298_K_kJ_per_mol": {"rev-vdW-DF2": 86.9, "r²SCAN-D4": 78.6, "r²SCAN+rVV10": 91.7, "PBE0-D4": 76.7, "range": "15.0 kJ/mol, 18% of their mean size"}, "entropy_at_298_K_and_1_bar_J_per_mol_K": 197, "zero_point_change_kJ_per_mol": -3.2}], "vapour_pressure_over_the_crystal": {"°C": [25, 75, 125], "log10_Pa": {"r²SCAN-D4": [1.5, 3.5, 4.9], "r²SCAN+rVV10": [-0.8, 1.5, 3.2], "PBE0-D4": [1.9, 3.8, 5.2]}, "K_at_which_it_is_133_Pa_(1_Torr)": {"rev-vdW-DF2": 345, "r²SCAN-D4": 312, "r²SCAN+rVV10": 364, "PBE0-D4": 304, "range": "60 K, 18% of their mean size"}}, "parts_of_the_first_static_energy_kJ_per_mol": {"parting_the_rigid_molecules_in_rev-vdW-DF2": 93.2, "their_relaxing_in_the_gas_in_rev-vdW-DF2": -1.1, "the_D4_term_of_r²SCAN-D4": 52.8, "the_D4_term_of_PBE0-D4": 87.8}, "in_rev-vdW-DF2": {"mean_bonds_Å": {"measured": {"Fe–C": 2.042}, "relaxed_crystal": {"Fe–C": 2.036}, "gas": {"Fe–C": 2.035}}, "crystal": {"density_g_per_cm3": 1.515, "short_contacts_between_molecules_Å": {"C···H": 2.68, "H···H": 2.19, "C···C": 3.54}, "lowest_optical_modes_at_Γ_cm-1": "29 39 41 46 51 52 52 56 57 64 64 65", "space_group": "P2_1/c", "hall_symbol": "-P 2ybc", "cell_Å_and_degrees": [12.142, 7.394, 10.766, 90.0, 103.876, 90.0], "fractional_sites": "Fe 0.2969 0.0177 0.5879; C 0.1381 0.0746 0.7843; C 0.0822 0.7509 0.5449; C 0.3545 0.2752 0.6228; C 0.4237 0.1517 0.7109; C 0.3147 0.9559 0.4096; C 0.3783 0.8326 0.5028; C 0.2405 0.2602 0.6378; C 0.3522 0.0605 0.7794; C 0.1978 0.9439 0.4144; C 0.3002 0.7455 0.5646; C 0.2384 0.1272 0.7345; C 0.1882 0.8136 0.5106; H 0.1353 0.1560 0.8696; H 0.0581 0.0977 0.7123; H 0.1425 0.9312 0.8129; H 0.1003 0.7021 0.6445; H 0.0181 0.8590 0.5340; H 0.0431 0.6379 0.4823; H 0.3825 0.3615 0.5543; H 0.5137 0.1277 0.7208; H 0.3488 0.0474 0.3489; H 0.4700 0.8137 0.5257; H 0.1673 0.3359 0.5845; H 0.3780 0.9537 0.8503; H 0.1285 0.0232 0.3566; H 0.3209 0.6473 0.6420"}, "gas": {"Fe(C5H4Me)2": {"search": "The learned potential OrbMol-v2 relaxed 24 shaken starts, with any groups turned, and no other isomer tried. DFT relaxed the shape that it has in the crystal's start, and the potential's lowest. They ended within 0.3 kJ/mol. One ring was then turned halfway to its next atom and it was relaxed again, which gained under 0.3 kJ/mol, if anything.", "ligand_atoms_at_bonding_distance": "Fe has 10 C", "dipole_D": 0.5, "symmetry_within_0.3_Å": {"symmetry_number": 2}, "lowest_modes_cm-1": "32 138 159 164 177 193 260 301 306 343 393 396", "structure_Å": "Fe -0.074 -0.059 -0.349; C 1.509 -1.023 2.283; C -0.547 1.790 2.243; C 1.232 -1.121 -1.486; C 0.113 -1.933 -1.110; C -0.673 1.487 -1.523; C -1.792 0.674 -1.147; C 1.866 -0.664 -0.285; C 0.062 -1.974 0.321; C -0.062 1.974 -0.322; C -1.866 0.664 0.284; C 1.147 -1.190 0.842; C -0.797 1.469 0.805; H 2.198 -1.822 2.606; H 2.012 -0.061 2.463; H 0.620 -1.071 2.930; H -0.871 0.970 2.901; H 0.521 1.980 2.434; H -1.103 2.695 2.542; H 1.530 -0.871 -2.502; H -0.590 -2.410 -1.791; H -0.331 1.676 -2.538; H -2.451 0.137 -1.827; H 2.735 -0.010 -0.228; H -0.685 -2.494 0.921; H 0.824 2.605 -0.265; H -2.596 0.121 0.884"}}}, "run_times": ["r²SCAN single point on a molecule, to choose its spin, in VASP (27 atoms): 65 s on 16 vCPUs (AMD EPYC).", "rev-vdW-DF2 relaxation of a crystal and its cell in VASP (108 atoms): 435 s on 16 vCPUs (Intel Xeon).", "rev-vdW-DF2 force constants of a crystal by finite differences in VASP, 4 runs (216 atoms): 2,562 to 3,209 s each on 32 vCPUs (AMD EPYC).", "phonons and free energies from the force constants, in Phonopy (108 atoms): 4 s on 4 vCPUs (AMD EPYC).", "single points on a crystal, up to r²SCAN+rVV10, in VASP (108 atoms): 267 s on 16 vCPUs (Intel Xeon).", "single points on a crystal, up to PBE0, in VASP (108 atoms): 4,328 s on 16 vCPUs (AMD EPYC).", "rev-vdW-DF2 single point on a molecule in its crystal's shape, in VASP (27 atoms): 95 s on 16 vCPUs (AMD EPYC).", "a search of a molecule's shapes, with the learned potential OrbMol-v2 (27 atoms): 54 s on 8 vCPUs (Intel Xeon).", "rev-vdW-DF2 relaxation of a molecule in VASP, 3 runs (27 atoms): 368 to 781 s each on 16 vCPUs (AMD EPYC).", "rev-vdW-DF2 force constants of a molecule by finite differences in VASP (27 atoms): 1,797 s on 16 vCPUs (AMD EPYC).", "single points on a molecule, up to r²SCAN+rVV10, in VASP (27 atoms): 258 s on 16 vCPUs (AMD EPYC).", "single points on a molecule, up to PBE0, in VASP (27 atoms): 145 s on 16 vCPUs (AMD EPYC)."]}